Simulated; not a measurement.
{"formula": "CaZnF4", "space_group": "I4_1/a", "property": "point defect", "of": {"defect": "interstitial F"}, "method": {"name": "HSE06 supercell at one k-point, with the atoms held where r²SCAN left them after a search in PBEsol, and corrected for its size", "program": "VASP 6.6.1, with our DFT code for the band gap and the permittivities, and pydefect 0.10.1 for the correction", "known_error": "This sort of defect wasn't checked systematically, but donors' levels deeper than 0.1 eV were 0.3 eV from measured ones on average, and anion vacancies' 0.5 eV; it binds localised holes less deeply than our study in r²SCAN, by up to 2 eV in the widest gaps."}, "notes": ["Charges from +1 to −1 were calculated, in a supercell of 60 atoms whose images lie 10.0 Å apart. There, at one mean-value k-point, away from Γ, VASP relaxed nine defect structures with PBEsol, and then, with r²SCAN, the best at each charge that the defect held. A relaxation stops, often at its first step in the second functional, once it is predicted to gain under 4 meV more in the first or 8 meV in the second, and that gain is counted. One that runs out of steps may have up to 50 meV left. The size correction (after Kumagai and Oba) uses a static permittivity of 10.9 to 13.0 by axis.", "Each charge's spin was chosen at a k-point that splits degenerate levels, and in PBEsol unless another came close there, so a higher one may be the true one. Only its likeliest places were calculated, so a lower one may have been missed. Only the nearest neighbours are listed, so longer bonds may be left out.", "The remaining notes are on the crystal's structure and ground state.", "The gap of a halide in r²SCAN is typically 25 to 35% too narrow, by our tests."], "caution": "Some of these results are doubtful; see the notes after them.", "structure": {"origin_choice": 2, "cell": {"a": 5.256, "c": 10.988}, "sites": [["Ca", "4a", 0, 0.25, 0.125], ["Zn", "4b", 0, 0.25, 0.625], ["F", "16f", 0.1795, 0.0095, 0.2857]], "relaxed_in": "r²SCAN", "starting_structure": "a measured one from the Crystallography Open Database"}, "values": {"host_band_gap_eV": 7.75, "stable_charges": [1, 0, -1], "further_charges_may_be_stable": true, "transition_levels": [{"charges": "+1/0", "above_valence_band_eV": 0.43, "below_conduction_band_eV": 7.33}, {"charges": "0/-1", "above_valence_band_eV": 1.8, "below_conduction_band_eV": 5.96}]}, "ground_state": {"method": "r²SCAN", "program": "our DFT code", "energy_above_hull_meV_per_atom": 13, "magnetic_order": "none"}, "notes_on_the_results": {"notes": ["VASP then ran HSE06 on three of the defect's structures and on the perfect cell, with the atoms held. Those are the states that were stable in r²SCAN or might become so, and the hybrid hasn't tested any other charge. The valence-band top is the perfect cell's highest level, moved by r²SCAN's step from its k-point to the true top, and the gap of 7.8 eV is HSE06's by our DFT code.", "As the Fermi level rises through the gap, the defect's charge goes from +1 to 0, then −1. (+1/0) lies 0.43 eV above the valence-band top and 7.33 eV below the conduction-band bottom. (0/−1) lies 1.80 eV above the valence-band top and 5.96 eV below the conduction-band bottom.", "Counting from the valence-band top, the study from r²SCAN's energies, in the same gap, has (0/−1) at 2.88 eV. That study's energy at a charge of 0 isn't plain r²SCAN's, whose self-interaction tends to spread a carrier. The trapped hole's energy is taken from its orbital, as calculated in the same structure without that carrier.", "At a charge of −1, it has 2 Zn at 2.03 to 2.06 Å, 1 F at 2.42 Å and 2 Ca at 2.59 to 2.74 Å, and 2 F atoms have moved 0.7 to 0.8 Å away from it. At a charge of 0, with one unpaired electron and 94% of the atoms' spin on two F, it has 1 F at 1.92 Å. At a charge of +1, it has 1 F at 1.67 Å, and one F atom has moved 0.8 Å away from it.", "At a charge of +1, HSE06 leaves a force of 1.7 eV/Å, net of any in the perfect cell, on an atom, so that state might gain up to some tenths of an eV by relaxing. With self-interaction taken out, the study in r²SCAN traps a hole 2.88 eV from the valence-band top, at a charge of 0. Methods can differ by half an eV or more on such a carrier, even on one structure.", "No starting structure put a second hole into the first one's distortion, so a state with two may lie lower than any here, which would deepen its level or add one.", "In the study in r²SCAN, the last hole at a charge of +1 is bound hardly more deeply, if at all, than one that traps itself in the perfect crystal, which gains 1.55 eV with its self-interaction avoided. So it may belong or pass to the host, and that charge may not be stable. HSE06 often makes so wide a gap too narrow, by a few tenths of an eV or, in the widest, by over 2 eV, so levels may lie further from one edge or both than is given, and one just inside the true gap may be missed.", "The remaining notes are on the crystal's structure and ground state.", "Learned potentials relaxed some other structures of this formula and put them higher, and DFT didn't calculate them, so one may still be lower."]}, "run_times": {"this_property": ["Our DFT code, r²SCAN single point (12 atoms, 75 k-points): 7 s on 4 vCPUs (AMD EPYC).", "Our DFT code, HSE06 single point (12 atoms, 32 k-points): 13 s on 16 vCPUs (AMD EPYC).", "Our DFT code, r²SCAN single point with band energies (12 atoms, 128 k-points, bands at 4 k-points): 6 s on 4 vCPUs (AMD EPYC).", "Our DFT code, r²SCAN DFPT Γ-point phonons, permittivity and Born charges with their ground state (12 atoms, 75 k-points, further k-points of its own for the field's response): 14 s on 16 vCPUs (AMD EPYC).", "pydefect, finite-size charge corrections, 18 runs: 2 to 4 s each on 4 vCPUs (Intel Xeon), summing to 41 s.", "Its runs, timed or not, include those on the perfect crystal, and the semilocal search for the defect's structures."]}}